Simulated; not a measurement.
{"formula": "YInS2", "space_group": "R3m", "property": "effective masses", "method": {"name": "r²SCAN+rVV10 without spin–orbit coupling or phonons, as the bare bands' conductivity masses, averaged over each edge's carriers at 300 K", "program": "The DFT code and BoltzTraP2 26.3.1", "known_error": "In our tests against HSE06 with spin–orbit coupling, r²SCAN's mean masses were 8% off for the electrons of 12 semiconductors and 13% off for the holes of nine, which were mostly too light."}, "notes": ["A carrier's mass is the harmonic mean over directions.", "The distance to the next band is the least at one k-point, among the states within 0.1 eV of the edge.", "Coordinates of k are in the reciprocal axes of the conventional cell."], "caution": "The crystal's structure or ground state is in some doubt; see the notes after the results.", "structure": {"cell": {"a": 3.946, "c": 22.658}, "sites": [["Y", "3a", 0, 0, 0], ["In", "3a", 0, 0, 0.1708], ["S", "3a", 0, 0, 0.3986], ["S", "3a", 0, 0, 0.5976]], "relaxed_in": "r²SCAN+rVV10", "starting_structure": "a calculated one from the Alexandria database"}, "values": {"electron_mass_mₑ": 0.59, "electron_masses_by_direction_mₑ": {"in the ab plane": 0.56, "along c": 0.64}, "electron_density_of_states_mass_mₑ": 1.5, "effective_density_of_conduction_states_at_300_K_per_cm3": 4.6e+19, "conduction_bottom_at": "zone-boundary point k = (0, 0.5, 1)", "distance_to_the_next_conduction_band_eV": 0.59, "hole_mass_mₑ": 0.35, "hole_masses_by_direction_mₑ": {"in the ab plane": 0.6, "along c": 0.19}, "hole_density_of_states_mass_mₑ": 0.4, "effective_density_of_valence_states_at_300_K_per_cm3": 6.3e+18, "valence_top_at": "zone-boundary point k = (0, 0, 1.5)", "distance_to_the_next_valence_band_eV": 1.33}, "ground_state": {"method": "r²SCAN+rVV10", "program": "dft", "energy_above_hull_meV_per_atom": 84, "magnetic_order": "none"}, "notes_on_the_results": {"notes": ["The remaining notes are on the crystal's structure and ground state.", "Another structure of this formula, one built by analogy with a form of TlYS₂, in space group R-3m, lies 19 meV per atom below the crystal.", "At its size, the gap in r²SCAN+rVV10 is typically 20 to 40% too narrow, by our tests, and can be under half the real one."]}, "run_times": {"this_property": ["r²SCAN+rVV10 single point with band energies, 6 runs (4 atoms, 100 k-points): from 7 s (bands at 66 k-points) to 17 s (bands at 252 k-points) on 4 vCPUs (AMD EPYC), summing to 74 s.", "BoltzTraP2, band interpolation and Boltzmann transport (4 atoms, 2 bands, 762 irreducible k-points): 42 s on 4 vCPUs (AMD EPYC).", "Together these used 7.7 vCPU-minutes."]}}